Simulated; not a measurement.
{"formula": "Bi3FeMo2O12", "space_group": "C2/c", "property": "the electronic and static permittivities, Born charges and optical vibrations at Γ", "method": {"name": "the dielectric response, starting from the crystal as relaxed in PBE+U (U = 3.5 eV on Fe and 4.38 eV on Mo)", "program": "our DFT code", "run_in": "PBE+U", "as_run": ["Our DFT code calculated the response to a field and the vibrations at Γ by perturbation theory in PBE+U, for the relaxed crystal, in its magnetic order and averaged over that order's domains."], "by_quantity": ["birefringence: PBE+U, of the electrons alone, at long wavelengths; in size", "refractive index: PBE+U, of the electrons alone, at long wavelengths"], "in_general": "Perturbation theory gives the electronic permittivity and, except in most magnets, the Born charges. Where it can't take the ground state's functional, another stands in. Harmonic vibrations give the ions' part. Against measurements, r²SCAN's electronic permittivity was typically 5% off (HSE06's 2%), at worst 31% high or 66% low, and the top frequency 3%. Across 120 crystals, r²SCAN's static permittivity was typically 4% off below 20, and 21% above. Our DFT code gives the electrons' response and force constants. A repeat uses VASP. Our own scripts take slopes where runs give only forces or Berry phases, impose symmetry and sum rules, find the modes, and apply Gonze and Lee's formulas."}, "notes": ["Our DFT code calculated the response to a field and the vibrations at Γ by perturbation theory in PBE+U, for the relaxed crystal, in its magnetic order and averaged over that order's domains."], "caution": "Some of these results are doubtful; see the notes after them.", "values": {"electronic_permittivity": 5.83, "static_permittivity": null, "refractive_index": 2.414, "birefringence": 0.14, "lowest_optical_vibration_at_Γ_in_cm⁻¹": 41, "highest_vibration_at_Γ_without_the_longitudinal_shift_in_cm⁻¹": 871, "highest_vibration_at_Γ_with_the_longitudinal_shift_in_cm⁻¹": 878}, "structure": {"cell": {"a": 17.111, "b": 11.876, "c": 5.345, "beta": 107.57}, "sites": [["Bi", "4e", 0, 0.1572, 0.25], ["Bi", "8f", 0.1517, 0.3884, 0.4079], ["Fe", "4e", 0, 0.619, 0.25], ["Mo", "8f", 0.1683, 0.129, 0.9253], ["O", "8f", 0.0495, 0.2977, 0.527], ["O", "8f", 0.088, 0.4579, 0.0046], ["O", "8f", 0.0915, 0.0493, 0.7007], ["O", "8f", 0.116, 0.2091, 0.1208], ["O", "8f", 0.2161, 0.2122, 0.7395], ["O", "8f", 0.2464, 0.0432, 0.1397]], "relaxed_in": "PBE+U (U = 3.5 eV on Fe and 4.38 eV on Mo)", "starting_structure": "a calculated one from the Materials Project"}, "notes_on_the_results": {"notes": ["Electronic permittivity ε∞, with the ions held: 5.41 along b, and from 5.99 to 6.08 in the plane of a and c, with a mean of 5.83. Well below the gap and above the vibrations, the mean gives a refractive index of 2.414, and the birefringence is 0.140.", "Born charges in e, as means over directions, with their range over an element's sites: Bi +4.92 to +5.04, Fe +3.45, Mo +5.22, O −2.71 to −2.05.", "The static permittivity is too unsure to count as a result. It rests on a soft polar vibration, at about 64 cm⁻¹, which may need a finer k-mesh than this calculation has. As calculated, the static permittivity would be 31.1 along b, and from 27.1 to 34.2 in the plane of a and c, with a mean of 30.8. The lowest vibration that adds 0.1 or more is at 59 cm⁻¹ (kinetic energy 76% Bi, 12% O and 11% Mo). The polar vibrations' mean frequency, weighted by what each adds and taken over inverse squares, is only roughly 85 cm⁻¹.", "Optical vibrations at Γ, without the longitudinal shift, run from 41 to 871 cm⁻¹, and number 105. The lowest one's kinetic energy is 89% Bi, and the highest one's 97% O. With the field that a long polar wave brings, the highest frequency in any direction is 878 cm⁻¹, and that vibration's kinetic energy is 92% O."], "on_the_method": {"caveats": ["The static permittivity is too unsure to count as a result. It rests on a soft polar vibration, at about 64 cm⁻¹, which may need a finer k-mesh than this calculation has."]}}, "run_times": {"this_calculation": ["Our DFT code, PBE+U DFPT Γ-point phonons, permittivity and Born charges with their ground state (72 atoms, 18 k-points, spin-polarised): 12 h on 32 vCPUs (AMD EPYC)."]}}